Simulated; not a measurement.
{"property": "formation energy and charge levels of a defect in a 2D semiconductor or insulator", "host": "monolayer MoSe₂ (2H)", "formula": "MoSe2", "defect": "an adatom of vanadium (V)", "symbol": "V_ad", "series": ["Adatoms on monolayer MoSe₂, with what is put in changing", "Monolayers with V as an adatom, with the host changing"], "method": "Plane-wave PAW DFT in our DFT code, on a free-standing monolayer that repeats only in its plane, with no symmetry and no vibrations. r²SCAN+rVV10 made 112 rough relaxations in a cell of 48 sites at one k-point, from different sites, remade bonds, random moves and net spins, and from the lowest neutral shapes among 120 relaxations in a learned potential. The search had no starts from the learned potential PET-MAD. In 3,051 other cases its starts gave a neutral form over 0.1 eV (4% of a typical gap) below the other first starts' in 1.0%, and such a form of another defect in 2.4%. That test covered only neutral states. r²SCAN+rVV10 relaxed the lowest few at each charge in the main cell of 108 sites at Γ, and HSE06, which has no dispersion here, relaxed the lowest few of those, and each charge's shape at the next. r²SCAN+rVV10 also tried HSE06's lowest. rev-vdW-DF2 relaxed only r²SCAN+rVV10's lowest, or failing that HSE06's. Each of these three functionals has its own lattice, which is held. Forces were brought under 0.025 eV/Å. The charges from −2 to +2 were tried. The screened hybrid is a single point on HSE06's structure. It is r²SCAN with a share of exact exchange that follows the sheet's calculated screening, from 6% at short range to 100% at long range. Spin–orbit coupling is only in the values that name it, which are single points with any moment along the normal. Each listed charge's lowest state in the main cell was tested by our DFT code's search for lower electronic states. A charged cell is corrected to a lone defect by our own form of the dielectric-slab correction (after Komsa and others, Phys. Rev. X 4, 031044), with r²SCAN+rVV10's static polarisabilities and the far atoms' potentials.", "lab_check_and_known_error": "This kind missed its lab check for levels, sites and ionisation energies, and passed it for the type of doping. The levels were measured by tunnelling in Mo and W dichalcogenides on substrates, while these sheets are free, and are themselves uncertain by 0.1 to 0.35 eV. With spin–orbit shifts added, HSE06's one-electron levels missed 21 measured depths by 0.30 eV on average (14% of the gap, against a mark of 10%), mostly by being shallower, and ordered 87% of clearly different pairs rightly. Its charge transition levels missed 12 by 0.29 eV (15%), the screened hybrid's by 0.27 (14%), and both ordered only 55% rightly. HSE06 had the measured type of doping in 24 of 26 cases, and the site, shape or spin in 10 of 14, some of them measured on thicker crystals, and two hosts' ionisation energies missed by 3% on average. Before doubtful measurements were set aside those were 25 of 29, 10 of 15 and, for three hosts, 6%. No formation energy was checked against a measurement. In r²SCAN+rVV10, and mostly in Mo and W dichalcogenides, a cell about twice as large moved formation energies and levels by 0.02 eV on average (under 1% of the mean energy or gap), though a shallow carrier's can move by 0.2. In that functional VASP repeated 49 formation energies to 0.02 eV on average (0.7% of their mean size), and 99 levels to under 0.01 eV (0.3% of the gap). In 59 cases from across this kind, a search with three times the starts found an HSE06 state that was over 0.1 eV lower (4% of a typical gap) at 10 of 195 charges, by up to 0.85 eV, though at none in a Mo or W dichalcogenide.", "definitions": "A defect counts as named while its guests stay near their sites and no other atom leaves its own by most of a bond. Other defects of the same atoms, such as swaps, weren't searched in full. Charge transition levels are thermodynamic, between the lowest shapes and spins found at each charge, and include the weakly screened energy of charging a sheet in vacuum. Of the band gaps, only the screened hybrid's and G₀W₀'s have that energy too, so a level just beyond another method's edge (a negative depth) can be inside a free sheet's gap. The screened hybrid's depths can be a few tenths of an eV too large, as its gap is mostly wider than G₀W₀'s and lacks spin–orbit coupling. A substrate or a dielectric would narrow the gap, and make donors and acceptors shallower. A carrier spreads over the cell if its mean weight on the outer half of the atoms is over 60% of that on all. A charge that is only such a carrier isn't counted, and a method that doesn't hold a charge has no value for its levels. A defect that is positive at mid-gap acts as a donor, and one that is negative as an acceptor, while a neutral one may still be a deep trap. There two charges are given where a level lies within 0.1 eV, and a neutral defect's spread carrier counts as given up. The screening length is 2π times the in-plane polarisability. One-electron levels are Kohn–Sham eigenvalues above that method's valence band, aligned by the far atoms with no charge correction. They're among the ten bands on either side of the last filled one, less those that spread over the cell. Without spin or spin–orbit coupling each holds two electrons. HSE06's solid reservoirs have r²SCAN+rVV10's cells, which are scaled to its own minimum unless they hold layers, chains or molecules. In a limit that is rich in one of the host's elements, the monolayer sets the other's, and no further compound is considered. A method in which the monolayer is unstable against its elements has no such limits. Heights count from the bent sheet, and nearest atoms are in Å from the defect's middle, with z along the normal. Moments are Hirshfeld's. A small v is a vacancy.", "notes": ["HSE06 suits metals poorly, so its formation energies that rest on metallic vanadium are less sure, though the levels don't rest on that. In HSE06, r²SCAN+rVV10 and rev-vdW-DF2 that metal has a cohesion of about 3.5, 4.9 and 5.6 eV an atom.", "At the charge -2, HSE06 didn't hold a further electron at the defect.", "In the screened hybrid the charge +2 is stable over less than 0.15 eV, which is within the method's error.", "In the screened hybrid the charge -1 is stable over less than 0.15 eV, which is within the method's error."], "host_values": {"lattice_constants_Å": {"HSE06": [3.281], "r²SCAN+rVV10": [3.304], "rev-vdW-DF2": [3.304]}, "bonds_in_HSE06_Å": {"Mo–Se": [2.51]}, "band_gap_eV": {"HSE06": 1.98, "screened hybrid": 2.44, "r²SCAN+rVV10": 1.57, "rev-vdW-DF2": 1.49, "r²SCAN+rVV10 with spin–orbit coupling": 1.46, "G₀W₀ from r²SCAN, on HSE06's structure": 2.18}, "valence_band_from_the_vacuum_eV": {"HSE06": -5.72, "screened hybrid": -5.99, "r²SCAN+rVV10": -5.58, "rev-vdW-DF2": -5.53, "r²SCAN+rVV10 with spin–orbit coupling": -5.48}, "static_screening_length_in_r²SCAN+rVV10_Å": 49.5, "carriers_trapped_by_the_perfect_sheet": {"about": "In the same cells and methods, the sheet with no defect was searched for a pair of holes or of electrons that traps itself, from joined atoms and broken bonds, and in HSE06 for a single carrier, from a few distortions. A positive depth means that they are lower trapped than in the band, and a negative one that the state is metastable. No barrier to trapping was calculated, and none of this was checked against a measurement.", "states": [{"carriers": "an electron", "structure_in_HSE06": "No bond is made or broken. The largest moment is 0.53 μB, on Mo.", "transition": "(0/-1)", "below_the_conduction_band_eV": {"HSE06": -0.29, "screened hybrid": -0.07}}]}, "formation_energy_eV_per_formula_unit": {"HSE06": -2.31, "r²SCAN+rVV10": -2.05, "rev-vdW-DF2": -1.85}}, "formation_energy_when_neutral_eV": {"from non-magnetic bcc V": {"HSE06": 2.37, "r²SCAN+rVV10": 2.93, "rev-vdW-DF2": 3.39}}, "energy_released_as_the_free_neutral_atom_joins_the_sheet_eV": {"HSE06": 1.15, "r²SCAN+rVV10": 1.98, "rev-vdW-DF2": 2.18}, "charge_with_the_Fermi_level_at_mid_gap": {"HSE06": "+1", "screened hybrid": "+1 or 0", "r²SCAN+rVV10": "+1 or 0", "rev-vdW-DF2": "0"}, "charges_stable_within_the_gap": {"HSE06": [1, 0], "screened hybrid": [2, 1, 0, -1]}, "charge_transition_levels": [{"transition": "(+2/+1)", "from_the_vacuum_eV": {"HSE06": -5.85, "screened hybrid": -5.86, "r²SCAN+rVV10": -5.92, "rev-vdW-DF2": -6.12, "r²SCAN+rVV10 with spin–orbit coupling": -5.92}, "above_the_valence_band_eV": {"HSE06": -0.12, "screened hybrid": 0.13, "r²SCAN+rVV10": -0.34, "rev-vdW-DF2": -0.58, "r²SCAN+rVV10 with spin–orbit coupling": -0.44}, "below_the_conduction_band_eV": {"HSE06": 2.1, "screened hybrid": 2.31, "r²SCAN+rVV10": 1.91, "rev-vdW-DF2": 2.08, "r²SCAN+rVV10 with spin–orbit coupling": 1.9}}, {"transition": "(+1/0)", "from_the_vacuum_eV": {"HSE06": -4.48, "screened hybrid": -4.69, "r²SCAN+rVV10": -4.86, "rev-vdW-DF2": -5.05, "r²SCAN+rVV10 with spin–orbit coupling": -4.85}, "above_the_valence_band_eV": {"HSE06": 1.25, "screened hybrid": 1.29, "r²SCAN+rVV10": 0.72, "rev-vdW-DF2": 0.49, "r²SCAN+rVV10 with spin–orbit coupling": 0.63}, "below_the_conduction_band_eV": {"HSE06": 0.73, "screened hybrid": 1.14, "r²SCAN+rVV10": 0.85, "rev-vdW-DF2": 1.01, "r²SCAN+rVV10 with spin–orbit coupling": 0.83}}, {"transition": "(0/-1)", "caution": "Some of these results are doubtful; see the notes after them.", "from_the_vacuum_eV": {"HSE06": -3.52, "screened hybrid": -3.61, "r²SCAN+rVV10": -3.64, "rev-vdW-DF2": -3.72, "r²SCAN+rVV10 with spin–orbit coupling": -3.64}, "above_the_valence_band_eV": {"HSE06": 2.2, "screened hybrid": 2.37, "r²SCAN+rVV10": 1.94, "rev-vdW-DF2": 1.81, "r²SCAN+rVV10 with spin–orbit coupling": 1.84}, "below_the_conduction_band_eV": {"HSE06": -0.22, "screened hybrid": 0.06, "r²SCAN+rVV10": -0.37, "rev-vdW-DF2": -0.32, "r²SCAN+rVV10 with spin–orbit coupling": -0.38}, "notes_on_the_results": {"caution": ["In HSE06 and the screened hybrid the perfect sheet's own level for trapped electrons is deeper than this one or within 0.2 eV of it, so in this step the defect holds them little better, if at all. At the charge -1 the carrier is lower when spread over the cell in r²SCAN+rVV10, where a higher state that holds it is counted."]}}], "agreement_of_the_methods": "HSE06, r²SCAN+rVV10 and rev-vdW-DF2 agree on the sign of the formation energy from the elements, and span 1.02 eV, or 30% of the largest. HSE06, screened hybrid, r²SCAN+rVV10 and rev-vdW-DF2 disagree on its charge at mid-gap, though a level lies close to there. From the vacuum, the 4 functionals' (+2/+1) levels span 0.27 eV, or 14% of HSE06's gap. From the vacuum, the 4 functionals' (+1/0) levels span 0.57 eV, or 29% of HSE06's gap. From the vacuum, the 4 functionals' (0/-1) levels span 0.20 eV, or 10% of HSE06's gap.", "states": [{"charge": 2, "method": "HSE06", "net_spin_μB": 3, "structure": "One V lies 1.60 Å beyond the sheet's outer plane of atoms, in line with a site of Mo along the normal, with 3 Se at 2.51 Å and 1 Mo at 3.24 Å.", "largest_moments_μB": ["V 2.86"], "Bader_charges_e": ["V +1.26"], "one_electron_levels_in_the_gap_eV": {"HSE06": ["1.12 (×2): up, empty, 63% on V, 20% on Mo, 16% on Se", "1.37: up, empty, 39% on V, 35% on Mo, 27% on Se", "1.68: down, empty, 56% on Mo, 30% on Se, 14% on V", "1.81 (×2): down, empty, 44% on Mo, 33% on Se, 23% on V", "1.90 (×2): down, empty, 51% on Mo, 35% on Se, 14% on V"], "r²SCAN+rVV10 with spin–orbit coupling": ["0.43 (×2): empty", "0.93: empty", "1.15 (×2): empty", "1.21: empty", "1.35 (×2): empty", "1.38: empty"]}, "charge_correction_eV": 3.32, "nearest_atoms": ["V 0.00 0.00 3.29", "Se 1.68 -0.97 1.70", "Se 0.00 1.94 1.70", "Se -1.69 -0.97 1.70", "Mo 0.00 0.00 0.05"]}, {"charge": 1, "method": "HSE06", "net_spin_μB": 4, "structure": "One V lies 1.61 Å beyond the sheet's outer plane of atoms, in line with a site of Mo along the normal, with 3 Se at 2.52 (×2) and 2.56 Å and 1 Mo at 3.23 Å.", "largest_moments_μB": ["V 3.43", "Se 0.07", "Mo 0.07", "Se 0.07", "Mo 0.07", "Mo 0.07", "Se 0.06"], "Bader_charges_e": ["V +0.93"], "one_electron_levels_in_the_gap_eV": {"HSE06": ["0.19: up, filled, 66% on V, 17% on Mo, 17% on Se", "0.68: up, filled, 67% on V, 18% on Mo, 16% on Se", "1.79: up, empty, 45% on Mo, 28% on V, 27% on Se"], "r²SCAN+rVV10 with spin–orbit coupling": ["0.38: filled", "0.64: filled", "1.08: empty", "1.27: empty", "1.38: empty"]}, "charge_correction_eV": 0.87, "nearest_atoms": ["V 0.00 0.00 3.30", "Se 0.05 1.95 1.70", "Se -1.67 -1.03 1.70", "Se 1.72 -1.00 1.70", "Mo 0.03 -0.02 0.07"]}, {"charge": 0, "method": "HSE06", "net_spin_μB": 5, "structure": "One V lies 1.47 Å beyond the sheet's outer plane of atoms, in line with a site of Mo along the normal, with 3 Se at 2.47 Å and 1 Mo at 3.04 Å.", "largest_moments_μB": ["V 3.44", "Mo 0.50", "Mo 0.10", "Mo 0.10", "Mo 0.10", "Mo 0.10", "Mo 0.10"], "Bader_charges_e": ["V +0.82"], "one_electron_levels_in_the_gap_eV": {"HSE06": ["0.03 (×2): up, filled, 57% on Mo, 21% on V, 21% on Se", "0.63 (×2): up, filled, 62% on V, 20% on Mo, 18% on Se", "1.33: up, filled, 47% on Mo, 31% on Se, 22% on V"], "r²SCAN+rVV10 with spin–orbit coupling": ["0.39 (×2): filled", "0.81 (×2): filled", "0.84: filled"]}, "nearest_atoms": ["V 0.00 0.00 3.19", "Se 0.00 2.01 1.76", "Se 1.74 -1.01 1.76", "Se -1.74 -1.01 1.76", "Mo 0.00 0.00 0.15"], "next_states_found": [{"higher_by_eV": {"HSE06": 0.1}, "net_spin_μB": 3, "structure": "One V lies 1.51 Å beyond the sheet's outer plane of atoms, in line with a site of Mo along the normal, with 3 Se at 2.49 (×2) and 2.52 Å and 1 Mo at 3.10 Å. Its moments are opposed (a broken-symmetry state), so this isn't a true gap between multiplets."}]}, {"charge": -1, "method": "HSE06", "net_spin_μB": 6, "structure": "One V lies 1.44 Å beyond the sheet's outer plane of atoms, in line with a site of Mo along the normal, with 3 Se at 2.44 Å and 1 Mo at 3.08 Å.", "largest_moments_μB": ["V 3.48", "Mo 1.21", "Se 0.13", "Se 0.13", "Se 0.13", "Mo 0.10", "Mo 0.10"], "Bader_charges_e": ["V +0.77"], "one_electron_levels_in_the_gap_eV": {"HSE06": ["0.13 (×2): up, filled, 49% on V, 32% on Mo, 19% on Se", "0.43: up, filled, 67% on V, 19% on Se, 14% on Mo", "1.36 (×2): up, filled, 43% on Mo, 30% on V, 28% on Se", "1.58: up, filled, 51% on Mo, 26% on V, 23% on Se"], "r²SCAN+rVV10 with spin–orbit coupling": ["0.60 (×2): filled", "0.90: filled", "1.15 (×2): filled", "1.39: filled"]}, "charge_correction_eV": 0.71, "nearest_atoms": ["V 0.00 0.00 3.14", "Se 1.75 -1.01 1.79", "Se 0.00 2.03 1.79", "Se -1.76 -1.01 1.79", "Mo 0.00 0.00 0.06"]}], "lowest_neutral_shapes_of_the_search": [{"method": "r²SCAN+rVV10, roughly, in the small cell", "above_the_lowest_eV": 0.0, "net_spin_μB": 5, "structure": "One V lies 1.35 Å beyond the sheet's outer plane of atoms, in line with a site of Mo along the normal, with 3 Se at 2.41 Å and 1 Mo at 2.95 Å."}, {"method": "r²SCAN+rVV10, roughly, in the small cell", "above_the_lowest_eV": 0.47, "net_spin_μB": 5, "structure": "One V lies 1.70 Å beyond the sheet's outer plane of atoms, in a hollow, with 3 Se at 2.51, 2.57 and 2.59 Å."}, {"method": "r²SCAN+rVV10, roughly, in the small cell", "above_the_lowest_eV": 1.14, "net_spin_μB": 1, "structure": "One V lies 1.39 Å beyond the sheet's outer plane of atoms, in a hollow, with 3 Se at 2.41 Å and 3 Mo at 3.58 Å."}], "run_times": ["r²SCAN+rVV10 single point in our DFT code (48 atoms): 16 s on 4 vCPUs (AMD EPYC).", "r²SCAN+rVV10 rough relaxations of the search, up to eight in turn, in our DFT code, 18 runs (49 atoms): 452 to 8,457 s each on 4 vCPUs (AMD EPYC 9755).", "relaxations with a learned potential, and not DFT (49 atoms): 5 s on one shared H100.", "r²SCAN+rVV10 single point in our DFT code, 6 runs (108 to 109 atoms): 37 to 335 s each on 16 vCPUs (AMD EPYC, AMD EPYC 9755).", "r²SCAN+rVV10 relaxation in our DFT code, 14 runs (109 atoms): 244 to 536 s each on 16 vCPUs (AMD EPYC 9755, AMD EPYC 9845, Intel Xeon 6975P-C, Intel Xeon Platinum 8488C).", "HSE06 single point in our DFT code (108 atoms): 18 s on one H200.", "HSE06 relaxation in our DFT code, 9 runs (109 atoms): 23 to 47 s each on one H100.", "HSE06 search for a lower electronic state in our DFT code, 4 runs (109 atoms): 52 to 145 s each on one H100.", "r²SCAN+rVV10 search for a lower electronic state in our DFT code, 4 runs (109 atoms): 500 to 950 s each on 16 vCPUs (AMD EPYC 9755).", "screened hybrid single point in our DFT code (108 atoms): 23 s on one H200.", "screened hybrid single point with a search for a lower electronic state in our DFT code, 4 runs (109 atoms): 100 to 195 s each on one H100.", "rev-vdW-DF2 single point in our DFT code (108 atoms): 30 s on 16 vCPUs (AMD EPYC).", "rev-vdW-DF2 relaxation with a search for a lower electronic state in our DFT code, 4 runs (109 atoms): 330 to 1,159 s each on 16 vCPUs (AMD EPYC 9755).", "r²SCAN+rVV10 spin–orbit single point in our DFT code (108 atoms): 14 s on one H200.", "r²SCAN+rVV10 spin–orbit single point with a search for a lower electronic state in our DFT code, 4 runs (109 atoms): 43 to 57 s each on one H100."]}